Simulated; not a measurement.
{"formula": "ScNbO4", "space_group": "P2/c", "property": "core-level shift in X-ray photoemission", "of": {"line": "Sc 2p", "reference": "scandium, in space group 194"}, "method": {"name": "r²SCAN without spin–orbit coupling, with a core electron taken out of one atom in a supercell of 48 atoms, and the valence electrons relaxed (ΔSCF). Our own script subtracts the reference crystal's result", "program": "VASP 6.6.1, with our DFT code and pydefect 0.10.1 for a charged supercell's images", "known_error": "In our tests on 16 lines of oxides with a gap, 11 shifts were 0.4 to 1.5 eV above the measured ones, by 1.1 on average, and the others, which were Ti's and those of the narrow-gap Bi₂O₂Se, were up to 0.8 below them."}, "notes": ["The hole leaves the supercell charged. The screening part includes a correction of +0.51 eV for its periodic images, with the electrons' permittivity of 4.7 to 5.2 that our DFT code gives in r²SCAN.", "Counted from the valence band's top, as the known error's measurements of such crystals are too, a shift tells as much of that top as of the atom's charge. Counted from the Fermi level, as most spectra are, the line would lie higher by up to that top's real distance from the conduction band. The top is r²SCAN's, whose error differs between kinds of state, so a small shift between two crystals with unlike tops may be the functional's.", "A positive shift is a higher binding energy than the reference's. The initial-state part is from the level's depth in the ground state, and the screening part is positive where the hole is screened less well than in the reference. Satellites, vibrations and surfaces are left out.", "The level's depth is from the crystal's own cell, and the screening part from two runs of the supercell with the same settings, with the hole and without. There the hole's atom is a species of its own, and the others may have softer PAW files.", "The reference was calculated at its measured structure.", "The remaining notes are on the crystal's structure and ground state.", "In a wide-gap oxide of Ti, V, Nb, Ta, Mo or W, the gap in r²SCAN is typically 0 to 15% below the measured edge of absorption, by our tests."], "values": {"binding_energy_from_the_valence_band_top_eV": 398.64, "binding_energy_shift_eV": 0.34, "initial_state_part_eV": -2.21, "screening_part_eV": 2.55, "counted_from": "the valence band's top", "reference_counted_from": "the Fermi level"}, "structure": {"cell": {"a": 4.821, "b": 5.689, "c": 5.093, "beta": 91.08}, "sites": [["Sc", "2e", 0, 0.1824, 0.25], ["Nb", "2f", 0.5, 0.6838, 0.25], ["O", "4g", 0.236, 0.1144, 0.5928], ["O", "4g", 0.2815, 0.3937, 0.0621]], "relaxed_in": "r²SCAN", "starting_structure": "a calculated one from the Materials Project"}, "ground_state": {"method": "r²SCAN", "program": "our DFT code", "energy_above_hull_meV_per_atom": 0, "magnetic_order": "none"}, "run_times": {"this_property": ["Our DFT code, r²SCAN DFPT permittivity and Born charges with their ground state (12 atoms, 72 k-points, further k-points of its own for the field's response): 8 s on 16 vCPUs (AMD EPYC).", "pydefect, image-charge correction: 1 s on 4 vCPUs (AMD EPYC).", "Its runs, timed or not, include those on its reference."]}}